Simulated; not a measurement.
{"material": "In(101) on BeO(11−20) (wurtzite structure)", "family": "metal films on oxides and halides", "design": {"metal": "In(101)", "substrate": "BeO(11-20)"}, "interface": "In(101) on BeO(11−20) (wurtzite structure)", "metal_structure": "body-centred tetragonal", "model": "A clean film on a clean face, at 0 K. It is strained to a common cell with at least six of its atoms to a layer, and never to a smaller one or a multiple of that, even where the two lattices match, so it usually meets the face at many different sites. The work of adhesion is the work to part them, or twice the metal's surface energy if that is less. The contact angle follows from it by the Young–Dupré equation.", "method": "r²SCAN+rVV10 with PAW, in the DFT code. The learned potential PET-MAD searched for the face's reconstruction and the film's placing, and DFT relaxed the lowest that it found, with the ceramic's lower half held and the film's outer layers rigid. There is no dipole correction. Each material's crystal, the ceramic's surface energy and the metal's were calculated once beforehand, and aren't among this design's timed runs. The crystals are from the DFT code, and a surface energy whose method isn't given above is from the DFT code.", "check_against_measurements": {"summary": "The work of adhesion was compared with published wetting, mostly read at second hand (Harding 1970, Ogino 1973, Li 1992, Gladkikh 2015, and others). Nearly all is of liquid drops, whose works were divided by 0.78, the median ratio of the liquids' measured tensions to the calculated surface energies. On 46 pairs, changes were 0.73 J/m² off, against 0.84 for predicting none, but changes of substrate alone were no better than predicting none, and Fe, Co and Ni on silica came out about 1 J/m² too low. So the least change is supported only for a change of metal. A single contact angle, fitted to all pairs, does better, at 0.60. Pairs that reacted in the laboratory were left out, though some are allowed here, such as Ti on MgO. The angle was not scored, and the height and the barrier are unchecked. Three pairs that were found later, on Y₂O₃ and BaTiO₃, were missed by 0.4 to 0.6 J/m², and leave those figures nearly as they are. Only 16 of the listed crystals were compared, so the rest are unchecked, as are films of Sb, Bi and compounds.", "properties": {"work of adhesion": {"bar": "missed, with an error in a change of 0.73 J/m² where at most 0.45 was allowed, and 73% of signs right where 80% were needed", "least_change_taken_as_resolved": "0.8 J/m²"}}, "failed": {"a work of adhesion's change between two substrates": "an error in a change of 0.68 J/m², against a bar of 0.45 and 0.60 for predicting no change"}}, "known_limit": "The work to part is the strained film's, while the metal's surface energy is the unstrained one. The contact angle, the cap on the work of adhesion and any interface energy therefore mix the two, and may be biased where the strain changes the film's area by over 5%, as it does in this cell. The size of that bias wasn't calculated.", "work_of_adhesion_J_per_m2": 0.35, "work_to_part_J_per_m2": 0.35, "work_to_part_before_sides_relax_J_per_m2": 0.35, "work_to_part_by_PET_MAD_J_per_m2": 0.19, "given_back_as_sides_relax_J_per_m2": {"film": 0.0, "ceramic": 0.0}, "contact_angle_degrees": null, "metal_surface_energy_J_per_m2": 0.52, "ceramic_surface_energy_mean_of_both_faces_J_per_m2": 1.84, "first_layer_above_highest_ceramic_atom_angstrom": 3.14, "first_layer_to_nearest_ceramic_atom": {"In–Be": {"least_angstrom": 3.43, "mean_angstrom": 3.58, "film_atoms": 9, "film_atoms_near_the_least": 8, "near_means_within_angstrom": 0.35}, "In–O": {"least_angstrom": 3.1, "mean_angstrom": 3.41, "film_atoms": 9, "film_atoms_near_the_least": 5, "near_means_within_angstrom": 0.35}}, "in_the_top_angstrom_of_a_cell_of_the_bare_face": "2 O and 2 Be", "area_angstrom2": 81.2, "film_principal_strains": [-0.0116, -0.039], "angle_as_laid_between_film_shortest_in_plane_bond_and_face_shortest_repeat_degrees": 90.0, "k_mesh": [3, 3, 1], "electron_barrier_with_HSE06_edges_eV": 4.83, "ceramic_HSE06_gap_on_its_mesh_eV": 9.62, "barrier_range_over_the_middle_atoms_eV": 0.21, "barrier_definition": "The bulk's HSE06 conduction edge, lined up on the electrostatic potential at the slab's middle atoms, less the slab's r²SCAN+rVV10 Fermi level. The range is the span of those atoms' line-ups. That span is between single sites of a thin, relaxed slab, and isn't the mean's error. In 173 test designs the innermost atoms alone moved the mean by at most about 0.25 eV.", "structure_relaxed_by_PET_MAD": {"cell_angstrom": [[-9.307, 0.0, 0.0], [4.653, -8.725, 0.0], [0.0, 0.0, 30.776]], "elements": ["Be", "Be", "Be", "Be", "O", "O", "O", "O", "Be", "Be", "Be", "Be", "O", "O", "O", "O", "Be", "Be", "Be", "Be", "Be", "Be", "Be", "Be", "O", "O", "O", "O", "O", "O", "O", "O", "Be", "Be", "Be", "Be", "O", "O", "O", "O", "Be", "Be", "Be", "Be", "O", "O", "O", "O", "Be", "Be", "Be", "Be", "Be", "Be", "Be", "Be", "O", "O", "O", "O", "O", "O", "O", "O", "Be", "Be", "Be", "Be", "Be", "Be", "Be", "Be", "O", "O", "O", "O", "O", "O", "O", "O", "Be", "Be", "Be", "Be", "O", "O", "O", "O", "Be", "Be", "Be", "Be", "O", "O", "O", "O", "Be", "Be", "Be", "Be", "Be", "Be", "Be", "Be", "O", "O", "O", "O", "O", "O", "O", "O", "In", "In", "In", "In", "In", "In", "In", "In", "In", "In", "In", "In", "In", "In", "In", "In", "In", "In", "In", "In", "In", "In", "In", "In", "In", "In", "In", "In", "In", "In", "In", "In", "In", "In", "In", "In"], "positions_angstrom": [[-1.718, -2.292, 5.68], [-6.371, -2.292, 5.68], [2.936, -6.655, 5.68], [-1.718, -6.655, 5.68], [-1.571, -3.795, 5.5], [-6.225, -3.795, 5.5], [3.082, -8.158, 5.5], [-1.571, -8.158, 5.5], [-2.934, -0.111, 5.682], [-7.588, -0.111, 5.682], [1.72, -4.474, 5.682], [-2.934, -4.474, 5.682], [-3.082, -1.614, 5.502], [-7.736, -1.614, 5.502], [1.572, -5.976, 5.502], [-3.082, -5.976, 5.502], [-0.76, -0.0, 6.768], [-5.413, -0.0, 6.768], [-5.413, -4.362, 6.768], [-0.76, -4.362, 6.768], [-3.893, -2.181, 6.768], [0.76, -2.181, 6.768], [0.76, -6.544, 6.768], [-3.893, -6.544, 6.768], [-0.779, -1.648, 6.8], [-5.433, -1.648, 6.8], [-5.433, -6.011, 6.8], [-0.779, -6.011, 6.8], [-3.874, -3.83, 6.801], [0.78, -3.83, 6.801], [0.78, -8.192, 6.801], [-3.874, -8.192, 6.801], [-1.554, -2.189, 8.177], [-6.208, -2.189, 8.177], [3.099, -6.552, 8.177], [-1.554, -6.552, 8.177], [-1.545, -3.835, 8.163], [-6.198, -3.835, 8.163], [3.109, -8.197, 8.163], [-1.545, -8.197, 8.163], [-3.098, -0.008, 8.178], [-7.752, -0.008, 8.178], [1.555, -4.371, 8.178], [-3.098, -4.371, 8.178], [-3.108, -1.654, 8.164], [-7.762, -1.654, 8.164], [1.545, -6.016, 8.164], [-3.108, -6.016, 8.164], [-0.776, -0.005, 9.509], [-5.429, -0.005, 9.509], [-5.429, -4.368, 9.509], [-0.776, -4.368, 9.509], [-3.878, -2.186, 9.509], [0.776, -2.186, 9.509], [0.776, -6.549, 9.509], [-3.878, -6.549, 9.509], [-0.776, -1.653, 9.509], [-5.429, -1.653, 9.509], [-5.429, -6.015, 9.509], [-0.776, -6.015, 9.509], [-3.878, -3.834, 9.509], [0.776, -3.834, 9.509], [0.776, -8.196, 9.509], [-3.878, -8.196, 9.509], [-3.1, -0.01, 10.823], [-7.75, -0.012, 10.821], [1.555, -4.371, 10.825], [-3.099, -4.37, 10.821], [-1.556, -2.19, 10.821], [-6.208, -2.19, 10.823], [3.096, -6.553, 10.822], [-1.554, -6.554, 10.823], [-3.106, -1.652, 10.868], [-7.76, -1.651, 10.867], [1.548, -6.015, 10.868], [-3.108, -6.015, 10.881], [-1.548, -3.833, 10.868], [-6.199, -3.835, 10.873], [3.107, -8.195, 10.878], [-1.548, -8.195, 10.868], [-3.893, -2.181, 12.237], [0.762, -2.184, 12.239], [0.759, -6.542, 12.237], [-3.901, -6.55, 12.237], [-3.878, -3.831, 12.223], [0.78, -3.828, 12.222], [0.779, -8.188, 12.222], [-3.879, -8.186, 12.231], [-0.755, -0.009, 12.238], [-5.414, -0.002, 12.238], [-5.417, -4.361, 12.245], [-0.755, -4.361, 12.237], [-0.776, -1.645, 12.223], [-5.429, -1.647, 12.222], [-5.431, -6.013, 12.233], [-0.782, -6.007, 12.22], [-2.947, -0.123, 13.313], [-7.577, -0.124, 13.309], [1.719, -4.475, 13.323], [-2.923, -4.457, 13.304], [-1.719, -2.301, 13.311], [-6.375, -2.294, 13.314], [2.918, -6.653, 13.316], [-1.703, -6.661, 13.317], [-3.077, -1.619, 13.522], [-7.734, -1.618, 13.521], [1.568, -5.977, 13.524], [-3.08, -5.972, 13.562], [-1.568, -3.798, 13.521], [-6.225, -3.796, 13.54], [3.079, -8.165, 13.556], [-1.575, -8.156, 13.523], [-0.76, -6.027, 16.961], [-2.548, -3.328, 16.918], [0.687, -9.191, 16.9], [2.253, -6.083, 16.982], [0.484, -2.804, 16.792], [3.691, -8.709, 16.109], [-3.751, -6.133, 16.032], [-5.699, -3.335, 16.62], [-2.392, -8.896, 16.928], [-2.486, -5.141, 19.583], [-4.031, -2.257, 19.587], [-0.805, -7.95, 19.618], [0.63, -4.894, 19.623], [-0.931, -2.049, 19.587], [2.253, -7.998, 19.569], [-5.555, -5.087, 19.562], [-7.087, -2.113, 19.573], [-3.987, -7.947, 19.536], [-2.474, -5.2, 22.577], [-4.025, -2.292, 22.577], [-0.922, -8.108, 22.577], [0.629, -5.2, 22.577], [-0.922, -2.292, 22.577], [2.18, -8.108, 22.577], [-5.576, -5.2, 22.577], [-7.127, -2.292, 22.577], [-4.025, -8.108, 22.577], [-0.922, -4.043, 25.276], [-2.474, -1.134, 25.276], [0.629, -6.951, 25.276], [2.18, -4.043, 25.276], [0.629, -1.134, 25.276], [3.731, -6.951, 25.276], [-4.025, -4.043, 25.276], [-5.576, -1.134, 25.276], [-2.474, -6.951, 25.276]]}, "structure_relaxed_by_DFT": {"cell_angstrom": [[-9.307, 0.0, 0.0], [4.653, -8.725, 0.0], [0.0, 0.0, 30.776]], "elements": ["Be", "Be", "Be", "Be", "O", "O", "O", "O", "Be", "Be", "Be", "Be", "O", "O", "O", "O", "Be", "Be", "Be", "Be", "Be", "Be", "Be", "Be", "O", "O", "O", "O", "O", "O", "O", "O", "Be", "Be", "Be", "Be", "O", "O", "O", "O", "Be", "Be", "Be", "Be", "O", "O", "O", "O", "Be", "Be", "Be", "Be", "Be", "Be", "Be", "Be", "O", "O", "O", "O", "O", "O", "O", "O", "Be", "Be", "Be", "Be", "Be", "Be", "Be", "Be", "O", "O", "O", "O", "O", "O", "O", "O", "Be", "Be", "Be", "Be", "O", "O", "O", "O", "Be", "Be", "Be", "Be", "O", "O", "O", "O", "Be", "Be", "Be", "Be", "Be", "Be", "Be", "Be", "O", "O", "O", "O", "O", "O", "O", "O", "In", "In", "In", "In", "In", "In", "In", "In", "In", "In", "In", "In", "In", "In", "In", "In", "In", "In", "In", "In", "In", "In", "In", "In", "In", "In", "In", "In", "In", "In", "In", "In", "In", "In", "In", "In"], "positions_angstrom": [[-1.718, -2.292, 5.68], [-6.371, -2.292, 5.68], [2.936, -6.655, 5.68], [-1.718, -6.655, 5.68], [-1.571, -3.795, 5.5], [-6.225, -3.795, 5.5], [3.082, -8.158, 5.5], [-1.571, -8.158, 5.5], [-2.934, -0.111, 5.682], [-7.588, -0.111, 5.682], [1.72, -4.474, 5.682], [-2.934, -4.474, 5.682], [-3.082, -1.614, 5.502], [-7.736, -1.614, 5.502], [1.572, -5.976, 5.502], [-3.082, -5.976, 5.502], [-0.76, 0.0, 6.768], [-5.413, 0.0, 6.768], [-5.413, -4.362, 6.768], [-0.76, -4.362, 6.768], [-3.893, -2.181, 6.768], [0.76, -2.181, 6.768], [0.76, -6.544, 6.768], [-3.893, -6.544, 6.768], [-0.779, -1.648, 6.8], [-5.433, -1.648, 6.8], [-5.433, -6.011, 6.8], [-0.779, -6.011, 6.8], [-3.874, -3.83, 6.801], [0.78, -3.83, 6.801], [0.78, -8.192, 6.801], [-3.874, -8.192, 6.801], [-1.554, -2.189, 8.177], [-6.208, -2.189, 8.177], [3.099, -6.552, 8.177], [-1.554, -6.552, 8.177], [-1.545, -3.835, 8.163], [-6.198, -3.835, 8.163], [3.109, -8.197, 8.163], [-1.545, -8.197, 8.163], [-3.098, -0.008, 8.178], [-7.752, -0.008, 8.178], [1.555, -4.371, 8.178], [-3.098, -4.371, 8.178], [-3.108, -1.654, 8.164], [-7.762, -1.654, 8.164], [1.545, -6.016, 8.164], [-3.108, -6.016, 8.164], [-0.776, -0.005, 9.509], [-5.429, -0.005, 9.509], [-5.429, -4.368, 9.509], [-0.776, -4.368, 9.509], [-3.878, -2.186, 9.509], [0.776, -2.186, 9.509], [0.776, -6.549, 9.509], [-3.878, -6.549, 9.509], [-0.776, -1.653, 9.509], [-5.429, -1.653, 9.509], [-5.429, -6.015, 9.509], [-0.776, -6.015, 9.509], [-3.878, -3.834, 9.509], [0.776, -3.834, 9.509], [0.776, -8.196, 9.509], [-3.878, -8.196, 9.509], [-3.1, -0.007, 10.842], [-7.753, -0.008, 10.841], [1.553, -4.37, 10.842], [-3.099, -4.37, 10.841], [-1.554, -2.189, 10.841], [-6.208, -2.188, 10.841], [3.098, -6.551, 10.842], [-1.553, -6.551, 10.844], [-3.108, -1.656, 10.852], [-7.761, -1.656, 10.851], [1.545, -6.018, 10.854], [-3.108, -6.018, 10.854], [-1.546, -3.838, 10.852], [-6.2, -3.837, 10.853], [3.107, -8.199, 10.852], [-1.546, -8.199, 10.852], [-3.892, -2.184, 12.247], [0.762, -2.186, 12.247], [0.762, -6.547, 12.253], [-3.892, -6.548, 12.246], [-3.877, -3.834, 12.216], [0.777, -3.835, 12.219], [0.777, -8.195, 12.22], [-3.878, -8.196, 12.215], [-0.763, -0.005, 12.247], [-5.416, -0.002, 12.25], [-5.415, -4.366, 12.247], [-0.762, -4.367, 12.25], [-0.777, -1.653, 12.216], [-5.43, -1.652, 12.216], [-5.43, -6.016, 12.218], [-0.779, -6.016, 12.223], [-2.95, -0.11, 13.356], [-7.605, -0.111, 13.348], [1.705, -4.471, 13.358], [-2.951, -4.47, 13.352], [-1.706, -2.291, 13.349], [-6.359, -2.289, 13.348], [2.953, -6.655, 13.355], [-1.705, -6.653, 13.365], [-3.077, -1.62, 13.505], [-7.731, -1.62, 13.504], [1.581, -5.981, 13.512], [-3.083, -5.981, 13.513], [-1.579, -3.8, 13.507], [-6.228, -3.798, 13.508], [3.079, -8.166, 13.51], [-1.581, -8.164, 13.507], [-0.832, -6.198, 16.706], [-2.437, -3.313, 16.735], [0.64, -9.165, 16.639], [2.235, -6.217, 16.694], [0.658, -3.264, 16.636], [3.75, -9.1, 16.566], [-3.936, -6.228, 16.483], [-5.537, -3.36, 16.647], [-2.428, -9.129, 16.725], [-2.48, -5.096, 19.445], [-4.016, -2.154, 19.439], [-0.892, -7.985, 19.449], [0.638, -5.061, 19.454], [-0.909, -2.14, 19.439], [2.219, -7.987, 19.44], [-5.56, -5.058, 19.428], [-7.127, -2.168, 19.451], [-4.012, -7.95, 19.406], [-2.466, -5.091, 22.449], [-4.017, -2.183, 22.449], [-0.915, -7.999, 22.449], [0.637, -5.091, 22.449], [-0.915, -2.183, 22.449], [2.188, -7.999, 22.449], [-5.568, -5.091, 22.449], [-7.119, -2.183, 22.449], [-4.017, -7.999, 22.449], [-0.915, -3.933, 25.148], [-2.466, -1.025, 25.148], [0.637, -6.842, 25.148], [2.188, -3.933, 25.148], [0.637, -1.025, 25.148], [3.739, -6.842, 25.148], [-4.017, -3.933, 25.148], [-5.568, -1.025, 25.148], [-2.466, -6.842, 25.148]]}, "notes_on_the_results": {"why_null": "Values of contact_angle_degrees that aren't known to be sound are left out."}, "run_times": ["search of a film's placings with PET-MAD (148 atoms): 96 s on 16 vCPUs (AMD EPYC).", "r²SCAN+rVV10 relaxation of a slab, 5 runs (36 to 148 atoms): 37 to 950 s each on 16 vCPUs (AMD EPYC, Intel Xeon).", "r²SCAN+rVV10 relaxation of a joined cell (148 atoms): 181 s on 16 vCPUs (Intel Xeon).", "r²SCAN+rVV10 relaxation of a bare slab, 2 runs (112 atoms): 90 to 141 s each on 16 vCPUs (AMD EPYC, Intel Xeon).", "r²SCAN+rVV10 relaxation of a bare film in the DFT code, 2 runs (36 atoms): 36 to 87 s each on 16 vCPUs (AMD EPYC, Intel Xeon).", "r²SCAN+rVV10 single point of a crystal (4 atoms): 3 s on 16 vCPUs (AMD EPYC).", "HSE06 single point of a crystal (4 atoms): 8 s on 16 vCPUs (AMD EPYC).", "r²SCAN+rVV10 single point of a joined cell (148 atoms): 115 s on 16 vCPUs (Intel Xeon)."]}